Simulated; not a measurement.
{"formula": "AuS", "space_group": "C2/m", "property": "relaxed structure and formation energy", "method": {"name": "r²SCAN+rVV10", "program": "dft", "known_error": "On layered crystals in our tests, it missed measured formation enthalpies by 0.08 eV per atom and volumes by 1.9% on average. Its competing phases and elements may have used one too. Put on one zero, their energies agreed within 0.13 meV per atom in nine of ten, but about one magnetic run in fifty ended in another state."}, "notes": ["The values with spin–orbit coupling rest on a further run, with no atom moved. All the others leave it out.", "The hull is built from a list of measured and predicted phases of these elements, in the same method. Most of those were relaxed by a learned potential and then loosely by DFT, which in a few left the potential's cell as it was.", "In our tests the cohesive energies of 22 transition metals missed by 0.4 eV per atom on average, and a compound carries its elements' errors in proportion.", "A label such as Au1 counts that element's sites, in the structure's order.", "The formation energy is relative to fcc Au and orthorhombic S₈."], "caution": "Some of these results are doubtful; see the notes after them.", "structure": {"cell": {"a": 8.185, "b": 3.503, "c": 6.198, "beta": 103.95}, "sites": [["Au", "2a", 0, 0, 0], ["Au", "2d", 0, 0.5, 0.5], ["S", "4i", 0.1454, 0, 0.7252]], "relaxed_in": "r²SCAN+rVV10", "before_relaxation": {"source": "a calculated one from the Open Quantum Materials Database", "space_group": "C2/m", "cell": {"a": 9.255, "b": 3.56, "c": 6.284, "beta": 102.18}, "sites": [["Au", "2a", 0, 0, 0], ["Au", "2d", 0, 0.5, 0.5], ["S", "4i", 0.1252, 0, 0.7184]]}}, "values": {"formation_energy_eV_per_atom": -0.089, "energy_above_hull_meV_per_atom": 0, "cohesive_energy_eV_per_atom": 3.53, "band_gap_eV": 0.56, "gap_is_direct": false, "least_direct_gap_eV": 1.32, "density_g_per_cm3": 8.82, "volume_Å3_per_atom": 21.56, "magnetic_order": "none", "formation_energy_with_spin_orbit_eV_per_atom": -0.091, "band_gap_with_spin_orbit_eV": 0.55, "least_direct_gap_with_spin_orbit_eV": 1.32, "dimensions_of_bonding": 2, "is_polar": false, "nearest_neighbours_Å": {"Au–S": 2.3}, "neighbours": {"Au1": "2 S at 2.30 Å (180° apart)", "Au2": "4 S at 2.37 Å [AuS₄ square, angles 85 to 95°]", "S": "3 Au (1 at 2.30 and 2 at 2.37 Å)"}, "shortest_distances_of_other_pairs_Å": {"Au–Au": 3.5}, "lowest_mixture_of_other_formulas": [{"formula": "Au2S", "space_group": "Pn-3m", "share_of_atoms": 0.75, "formation_energy_eV_per_atom": -0.033, "structure_is_from": "the Materials Project"}, {"formula": "S", "share_of_atoms": 0.25}], "energy_above_that_mixture_meV_per_atom": -65}, "notes_on_the_results": {"notes": ["DFT reaches this structure both by itself and after a learned potential has taken the relaxation's first steps. No distortion of lower symmetry was looked for, except any that an order of spins or orbitals brings, so the crystal may be unstable against one.", "With a gap as narrow as this crystal's, r²SCAN+rVV10 can put the wrong valley lowest, as it does in Ge.", "Through its 2 S, Au1 shares corners with 4 Au (Au–S–Au 99°). Through its 4 S, Au2 shares edges with 2 Au, and corners with 4 Au (Au–S–Au 99°).", "The strongest bonds, judged by their lengths, form layers, and the shortest contact between those is Au–S at 3.47 Å.", "Another structure of this formula, one built by analogy with a form of AuSe, in space group C2/m too but with its atoms arranged differently, lies 6 meV per atom above the crystal.", "The relaxed crystal is itself among the listed phases, one from our own calculations.", "No moments survive from a start with parallel spins.", "The band gap is indirect, from the zone-boundary point k = (1, 0, −0.5) to a point near k = (0.98, 0.29, 0.01). The least direct gap lies at a point near k = (0.9, 0.27, 0.08). Here k is in the reciprocal axes of the conventional cell.", "At its size, the gap in r²SCAN+rVV10 is typically 20 to 40% too narrow, by our tests, and can be under half the real one."]}, "run_times": {"relaxation_and_ground_state": ["The learned potential PET-MAD, first guess at the structure, which DFT may not use (4 atoms): 13 s on 4 vCPUs (AMD EPYC).", "r²SCAN+rVV10 single point, 5 runs (4 atoms): from 6 s (120 k-points) to 11 s (512 k-points) on 4 vCPUs (AMD EPYC), summing to 47 s.", "r²SCAN+rVV10 relaxation, 4 runs (4 atoms): from 8 s (120 k-points, 2 steps) to 14 s (200 k-points, 8 steps) on 4 vCPUs (AMD EPYC), summing to 40 s.", "r²SCAN+rVV10 relaxation (4 atoms, 480 k-points, 5 steps): 10 s on 16 vCPUs (AMD EPYC).", "r²SCAN+rVV10 single point with band energies, 3 runs (4 atoms, 240 k-points): from 9 s (bands at 53 k-points) to 18 s (bands at 370 k-points) on 4 vCPUs (AMD EPYC), summing to 36 s.", "r²SCAN+rVV10+SOC single point with band energies (4 atoms, 120 k-points, bands at 15 k-points): 12 s on 4 vCPUs (AMD EPYC).", "Together these used 13 vCPU-minutes."]}}